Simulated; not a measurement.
{"formula": "VCrAlC", "space_group": "P-3m1", "property": "altermagnetism and spin splitting", "method": {"name": "r²SCAN", "program": "dft", "known_error": "Its classing of a given order agreed with a second analysis for all 137 antiferromagnets in our tests, so it is as sure as the calculated order and structure."}, "notes": ["The remaining notes are on the crystal's structure and ground state.", "r²SCAN puts the magnetic metals Cr, Fe and Co too low in energy beside many of their compounds, so one that has been made can seem unstable, most of all where that element is among its competing phases.", "r²SCAN can give a metal moments that are too large, or that the real one lacks, and can choose the wrong order."], "caution": "The crystal's structure or ground state is in some doubt; see the notes after the results.", "values": {"is_altermagnet": false, "largest_spin_moment_within_a_sphere_μB": 1.33}, "structure": {"cell": {"a": 2.867, "c": 13.026}, "sites": [["V", "2d", "1/3", "2/3", 0.0871], ["Cr", "2d", "1/3", "2/3", 0.4162], ["Al", "2d", "1/3", "2/3", 0.7464], ["C", "1a", 0, 0, 0], ["C", "1b", 0, 0, 0.5]], "relaxed_in": "r²SCAN", "starting_structure": "a calculated one from the Materials Project"}, "ground_state": {"method": "r²SCAN", "program": "dft", "energy_above_hull_meV_per_atom": 75, "magnetic_order": "antiferromagnetic"}, "notes_on_the_results": {"notes": ["In the calculated order, spins are opposed in 2/3 of the Cr–Cr pairs at 2.74 Å and in 2/3 at 2.87 Å. The real crystal's pattern can be another.", "It isn't an altermagnet, since a translation takes one spin's atoms to the other's, which makes the two spins' bands the same at every k-point. None of the orders that were searched is one.", "The remaining notes are on the crystal's structure and ground state.", "In its magnetic order, a distortion strains the crystal by up to 0.4% and shifts atoms by up to 0.03 Å, which is averaged out in the structure that is given."]}}